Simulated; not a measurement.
{"formula": "RbInS2", "space_group": "C2/c", "property": "an insulator's quasiparticle gap, as photoemission measures it", "method": {"name": "G₀W₀, starting from the crystal as relaxed in r²SCAN+rVV10", "program": "dft", "settings": {"start": "HSE06"}, "as_run": ["G₀W₀ from HSE06, by the DFT code, on the structure that r²SCAN+rVV10 relaxed in the DFT code, with the screening's full dependence on frequency and without spin–orbit coupling or phonons."], "by_quantity": ["band gap, least direct gap: G₀W₀ from HSE06"], "in_general": "One step of many-body perturbation theory corrects a starting functional's band edges for screened exchange and correlation. Excitons, phonons and spin–orbit coupling, which usually lower absorption edges, are left out. Started from r²SCAN it averaged 0.1 eV above 24 simple solids' measured gaps, and started from HSE06 0.3, scattering by 0.2. From r²SCAN, shallow filled d levels left gaps too narrow, by 1.4 eV in CuCl and 0.5 in ZnO, probably partly because our basis is incomplete. The DFT code calculates the quasiparticle levels. Our own scripts extrapolate them in plane waves and k-points, interpolate the corrections onto the crystal's denser bands, and for heavy atoms may estimate spin–orbit coupling from its effect in r²SCAN."}, "notes": ["G₀W₀ from HSE06, by the DFT code, on the structure that r²SCAN+rVV10 relaxed in the DFT code, with the screening's full dependence on frequency and without spin–orbit coupling or phonons."], "caution": "Some of these results are doubtful; see the notes after them.", "values": {"band_gap_by_G₀W₀_from_HSE06_in_eV": 4.17, "least_direct_gap_by_G₀W₀_from_HSE06_in_eV": 4.17, "excess_of_the_least_direct_gap_over_the_band_gap_by_G₀W₀_from_HSE06_in_eV": 0}, "structure": {"cell": {"a": 11.079, "b": 11.079, "c": 15.595, "beta": 100.26}, "sites": [["Rb", "8f", 0.035, 0.1876, 0.3874], ["Rb", "8f", 0.2156, 0.4384, 0.1133], ["In", "8f", 0.1017, 0.1882, 0.6594], ["In", "8f", 0.1469, 0.4367, 0.8408], ["S", "4e", 0, 0.428, 0.25], ["S", "4e", 0, 0.9471, 0.25], ["S", "8f", 0.0467, 0.3129, 0.9391], ["S", "8f", 0.2031, 0.0627, 0.5623], ["S", "8f", 0.2404, 0.1878, 0.2495]], "relaxed_in": "r²SCAN+rVV10", "starting_structure": "a measured one from the Crystallography Open Database"}, "notes_on_the_results": {"notes": ["Band gap by G₀W₀: 4.17 eV, direct, at Γ. Other k-points, in another valley or along a flat band, lie so near an edge in energy that whether the gap is direct is too close to tell. Taken at face value, the valence band is 0.04 eV lower at the zone-boundary point k = (0.5, 0.5, 0) than at Γ. Here k is in the reciprocal axes of the conventional cell.", "In HSE06, G₀W₀'s two edge states lie 3.28 eV apart. With bare exact exchange in place of HSE06's exchange and correlation they would lie 9.2 eV apart, so screening takes back 5.1 eV. The quasiparticles' weights Z are 0.79 at the top and 0.83 at the bottom.", "Convergence: 9 k-points, with the screening and the empty bands cut off at 100 eV, give an unconverged 4.07 eV. Extrapolating the mesh, from 2 and 9 points, changes that by +0.01 eV. Extrapolating the basis, by runs with harder PAW files and cutoffs of up to 260 eV on a coarser mesh, from r²SCAN, and by a remainder that is fitted to higher cutoffs in small cells, changes it by +0.10 eV. The numerical error is about ±0.06 eV, mostly from the basis.", "Spin–orbit coupling changes r²SCAN's gap by under 0.02 eV."], "on_the_method": {"caveats": ["The numerical error is about ±0.06 eV, mostly from the basis."], "uncertainty_of_the_calculation": {"band gap": "0.06 eV"}}}, "run_times": {"this_calculation": ["G₀W₀@HSE06 quasiparticle energies with their ground state (32 atoms, 2 k-points, 2,274 bands, 100 eV screening cutoff): 2.1 min on 16 vCPUs (AMD EPYC).", "G₀W₀@HSE06 quasiparticle energies with their ground state (32 atoms, 9 k-points, 2,274 bands, 100 eV screening cutoff): 2.4 min on 60 vCPUs (AMD EPYC).", "G₀W₀@r²SCAN quasiparticle energies with their ground state (32 atoms, 1 k-point, 2,274 bands, 100 eV screening cutoff): 36 s on 4 vCPUs (AMD EPYC).", "G₀W₀@r²SCAN quasiparticle energies with their ground state (32 atoms, 1 k-point, 2,469 bands, 105 eV screening cutoff): 36 s on 16 vCPUs (AMD EPYC).", "G₀W₀@r²SCAN quasiparticle energies with their ground state, 2 runs (32 atoms, 1 k-point): 1.8 min (4,700 bands, 165 eV screening cutoff) and 7.1 min (9,133 bands, 260 eV screening cutoff) on 60 vCPUs (AMD EPYC).", "r²SCAN+rVV10 single point with band energies (32 atoms, 12 k-points, bands at 3 k-points): 36 s on 16 vCPUs (Intel Xeon).", "r²SCAN single point (32 atoms, 12 k-points): 11 s on 4 vCPUs (AMD EPYC).", "r²SCAN single point (32 atoms, 48 k-points): 54 s on 16 vCPUs (Intel Xeon).", "r²SCAN single point with band energies, 5 runs (32 atoms, 12 k-points): from 7 s (bands at 6 k-points) to 14 s (bands at 8 k-points) on 16 vCPUs, summing to 54 s.", "r²SCAN single point with band energies (32 atoms, 12 k-points, bands at 1 k-point): 15 s on 4 vCPUs (AMD EPYC).", "r²SCAN+SOC single point with band energies (32 atoms, 12 k-points, with a search for the band edges over many further k-points): 58 s on 16 vCPUs (Intel Xeon).", "Together these used 13 vCPU-hours."]}}